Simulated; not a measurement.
{"formula": "Y8Bi3SbTe4", "space_group": "R-3m", "property": "plasma frequency and Fermi velocity", "method": {"name": "r²SCAN+rVV10", "program": "The DFT code and BoltzTraP2 26.3.1", "known_error": "In our tests on 28 metals, its plasma frequencies missed the measured ones by 13% in the median and were mostly too high, most of all in the magnets Fe and FeSn, at 1.7 and 2.6 times the measured."}, "notes": ["BoltzTraP2 interpolated the bands from 7106 irreducible k-points. The sums over the Fermi surface are at 300 K, without spin–orbit coupling. The plasma frequency is Drude's, unscreened. All electrons are taken to have one mean free path λ, which isn't calculated. Correlations that make electrons heavier are left out."], "structure": {"cell": {"a": 8.786, "c": 21.431}, "sites": [["Y", "6c", 0, 0, 0.249], ["Y", "18h", 0.1647, 0.8353, 0.5813], ["Bi", "9d", 0.5, 0, 0.5], ["Sb", "3b", 0, 0, 0.5], ["Te", "3a", 0, 0, 0], ["Te", "9e", 0.5, 0, 0]], "relaxed_in": "r²SCAN+rVV10", "starting_structure": "a calculated one from the Alexandria database"}, "values": {"plasma_frequency_eV": 4.19, "rms_fermi_velocity_1e5_m_per_s": 7.18, "resistivity_times_mean_free_path_1e-16_ohm_m2": 20.8, "lowest_plasma_frequency_eV": 4.15, "highest_plasma_frequency_eV": 4.29, "resistivity_times_mean_free_path_along_best_axis_1e-16_ohm_m2": 20.1, "resistivity_times_mean_free_path_along_worst_axis_1e-16_ohm_m2": 21.2}, "ground_state": {"method": "r²SCAN+rVV10", "program": "dft", "energy_above_hull_meV_per_atom": 6, "magnetic_order": "none"}, "notes_on_the_results": {"notes": ["The plasma frequency is 4.15 eV in the ab plane and 4.29 along c, with a root mean square of 4.19. On their own k-mesh, these sums have 0.39 states per eV and atom at the Fermi level.", "The resistivity times λ is 21.2 × 10⁻¹⁶ Ω m² in the ab plane and 20.1 along c, with a harmonic mean of 20.8."]}, "run_times": {"this_property": ["r²SCAN+rVV10 single point with band energies, 18 runs (16 atoms, 98 k-points): from 14 s (bands at 28 k-points) to 2.8 min (bands at 1,248 k-points) on 16 vCPUs, summing to 29 min.", "BoltzTraP2, band interpolation and Boltzmann transport, 6 runs (16 atoms, 6 bands): from 4 s (146 irreducible k-points) to 37 s (2,496 irreducible k-points) on 4 vCPUs (Intel Xeon), summing to 66 s.", "BoltzTraP2, band interpolation and Boltzmann transport (16 atoms, 6 bands, 7,106 irreducible k-points): 3.0 min on 32 vCPUs (Intel Xeon).", "Together these used 9.5 vCPU-hours."]}}